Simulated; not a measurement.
{"formula": "YAg2Zn", "space_group": "Cmcm", "property": "optical response and colour of a metal", "method": {"name": "r²SCAN", "program": "dft", "known_error": "In our tests on 21 metals, its reflectance near 633 nm missed the measured one by 4 percentage points in the median, but by 19 to 28 in copper, TiN and AuAl₂, and in an earlier test by 38 in VN."}, "notes": ["The spectrum is that of independent particles, without local fields or spin–orbit coupling. The free electrons' damping isn't calculated, but taken as 0.1 eV. The transitions between bands are smeared by 0.1 eV, and their lifetimes, which would smooth peaks and dips, are left out.", "A reflectance is a flat surface's at normal incidence, and the colour is that of its mirror reflection in daylight. They and ε are means over polarisations. The film is free-standing and has that mean ε, and the sunlight is AM1.5G. The sphere is far smaller than the wavelength, and a value for a range is a mean over photon energy.", "r²SCAN puts the filled d bands of Ag too high, so any transitions from them begin too low, in a true metal by some tenths of an eV.", "The lowest plasmon is taken as the first energy at which ε₁ rises through zero with an ε₂ under 2, or under 5 if that zero is sharp. The strongest peak of energy loss can lie far higher. Over 8 eV ε₁ often grazes zero, so the plasmon can be many eV wide, and another zero could have counted. Its energy hasn't been tested against measurement."], "structure": {"cell": {"a": 3.58, "b": 19.934, "c": 4.541}, "sites": [["Y", "4c", 0, 0.1007, 0.25], ["Ag", "4c", 0, 0.4632, 0.25], ["Ag", "4c", 0, 0.7353, 0.25], ["Zn", "4c", 0, 0.3343, 0.25]], "relaxed_in": "r²SCAN", "starting_structure": "a calculated one from the Alexandria database"}, "values": {"unscreened_plasma_energy_of_free_electrons_eV": 5.03, "least_unscreened_plasma_energy_over_polarisations_eV": 4.81, "polarisation_of_plasmon_and_onset": "none, as they are those of the mean ε", "lowest_plasmon_eV": 10.55, "interband_onset_eV": null, "reflectance_percent": {"450 nm": 55, "550 nm": 69, "633 nm": 73, "650 nm": 74}, "permittivity_at_633_nm": {"ε1": -12, "ε2": 9.9}, "interband_ε2": {"0.5 eV": 82, "0.75 eV": 58, "1 eV": 35, "1.25 eV": 23, "1.5 eV": 16, "2 eV": 9.2, "3 eV": 4.0, "5 eV": 6.3}, "plasmonic_quality_−ε1/ε2_at_633_nm": 1.2, "colour_CIELAB": {"L*": 86, "a*": -3, "b*": 12, "C*": 13}, "sunlight_absorbed_by_an_opaque_piece_percent": 28, "daylight_through_a_10_nm_film_percent": 41, "width_of_hyperbolic_range_eV": 0.0, "absorption_of_a_small_sphere_in_water_um2_per_um3": {"400 to 700 nm": 37, "700 to 1350 nm": 3.7}, "mean_interband_ε2_from_800_to_2500_nm": 40}, "ground_state": {"method": "r²SCAN", "program": "dft", "energy_above_hull_meV_per_atom": 86, "magnetic_order": "none"}, "notes_on_the_results": {"notes": ["The free electrons' plasma energy is 5.03 eV (4.8 along a, 4.9 along b and 5.3 along c). The mean ε₁ first rises through zero at 3.20 eV, but with an ε₂ of 4.5 that is too damped to count as a plasmon. With such a loss a zero counts only if its width is under a fifth of its energy, and this one's width is 1.15 eV. The lowest zero that is sharp, or has little loss, is the plasmon at 10.55 eV. By axis, the lowest plasmons are: none under 8 eV (a zero at 5.17 eV is too damped) along a, 3.10 eV along b and none under 8 eV (a zero at 3.03 eV is too damped) along c.", "Up to 8 eV, the mean ε₂ of the transitions between bands has a local peak of 6.6 at 4.8 eV. It is already over 1 at 0.3 eV, the lowest energy that is looked at, so no onset is given. A clear window, in which it stays under 1 just above the plasmon, is looked for only where the plasmon lies under 5 eV.", "At 633 nm, depending on the polarisation, it reflects 72% along a, 75% along b and 71% along c, a contrast of 4 points.", "Between 0.5 and 5 eV, a small sphere of it in water absorbs with its most prominent peak at 2.81 eV, where its cross-section for each volume is 68 μm² per μm³ and ε is −3.0 + 3.4i for the polarisation that absorbs most. The sphere's plasmon needs ε₁ near −3.5 and a small ε₂.", "From 3.04 eV to 4.97 eV, ε₁ is negative for one polarisation and positive for another, and that is the widest of several such stretches. But to count as hyperbolic it has to be larger in size than ε₂ in both, and no such range is 0.05 eV wide. Within that stretch it comes nearest at 3.32 eV, where ε is −2.1 + 4.9i along a, 2.2 + 5.3i along b and 1.9 + 5.6i along c."]}, "run_times": {"this_property": ["r²SCAN single point with independent-particle optics (8 atoms, 384 k-points, 192-point k-mesh for the optics, 121 bands, k·p interpolation between the k-points): 79 s on 4 vCPUs (Intel Xeon)."]}}